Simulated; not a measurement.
{"material": "amorphous Nb₀.₈Ta₀.₂O₂.₅ on GaN", "family": "amorphous insulators on GaN and silicon carbide", "design": {"channel": "GaN", "host": "Nb", "guest": "Ta", "share": 0.2, "nitrogen": 0}, "what": "one cell of amorphous Nb₀.₈Ta₀.₂O₂.₅", "formula": "Nb24Ta6O75", "method": "Quenched from the melt with the learned potential PET-MAD, which also gave the vibrations, and relaxed with its cell in r²SCAN (our DFT code). The gap with vibrations is from one snapshot, so its difference from the gap at rest is noisy. A gap is at Γ. It passes over one filled level for every 20 anions, and up to as many empty ones that are spread over fewer than ten atoms. Our DFT code is version 0.2.0, and VASP is version 6.6.1, in our patched build r10. PET-MAD gives forces in two ways, as the gradient of its energy and by a quicker direct prediction, which needn't agree with it. This cell was quenched with the gradient, and the glasses in the method's own check against measurements with the direct forces. The optical permittivity is from r²SCAN in VASP.", "check_against_measurements": {"summary": "Barriers for holes were compared with 18 photoemission values from three groups, mostly of simple oxides on GaN. A change of insulator within one group's values was 0.63 eV off, against 1.03 eV for predicting no change, but among the metal oxides alone it was hardly better than predicting no change. Barriers for electrons failed the same check (1.6 eV off, no better than no change), and oxynitrides, the interface's own dipole and the other properties are unchecked.", "properties": {"barrier for holes": {"bar": "missed, with an error in a change of 0.63 eV, where 0.5 was allowed and predicting no change gives 1.03", "least_change_taken_as_resolved": "0.65 eV"}}, "failed": {"barrier for electrons": "an error in a change of 1.63 eV, against a bar of 0.50 and 1.60 for predicting no change"}}, "known_limit": "Against 12 measured cases on GaN and SiC, ten of this method's conduction edges were within about 0.8 eV, as often high as low. MgO's was about 3 eV too low, and that of an oxide of Al and Ti 1.5 eV too high. So a change in the barrier for electrons between insulators was no better than predicting none.", "caveats": ["By our own rule, a cell is partly crystallised if its cations' strongest Bragg peak is over half a perfect crystal's. Glassy ones have 0.15 to 0.4 of it, and some lie between.", "The hybrid's gaps of these glasses can miss those of real films by about 2 eV either way. Silica's is 9.9 eV against a measured 8.9 (Afanas'ev and Stesmans, 2000), and MgO's barriers on GaN are 2.3 eV for holes and 0.1 for electrons, against a measured 1.2 and 2.8 (Supardan and colleagues, 2019)."], "quench_ps": 14.1, "partly_crystallised": false, "density_g_cm3": 4.363, "optical_permittivity_zz": 4.072, "gap_ev": {"r2scan": 3.541, "hse06": 4.558, "dielectric_dependent_pbe0": 5.281, "dielectric_dependent_pbe0_with_vibrations": 5.045}, "cations": {"Nb": {"anions_around": 5.167, "median_bond_angstrom": 1.942}, "Ta": {"anions_around": 5.5, "median_bond_angstrom": 1.943}}, "largest_force_left_ev_angstrom": 0.025, "structure_from_learned_potential": {"lattice_angstrom": [[11.979, 0.0, 0.0], [0.0, 11.979, 0.0], [0.0, 0.0, 11.979]], "sites_fractional": [["O", 0.2893, 0.2029, 0.358], ["Nb", 0.947, 0.2791, 0.7652], ["Nb", 0.5124, 0.1274, 0.8376], ["O", 0.8213, 0.7064, 0.6199], ["Nb", 0.9623, 0.6863, 0.5756], ["O", 0.6166, 0.6622, 0.5336], ["O", 0.8036, 0.5261, 0.116], ["Nb", 0.8386, 0.8929, 0.3488], ["O", 0.0419, 0.83, 0.6039], ["O", 0.2563, 0.6347, 0.6165], ["Nb", 0.9895, 0.1345, 0.4494], ["O", 0.0608, 0.9507, 0.0273], ["O", 0.7015, 0.1452, 0.1002], ["Nb", 0.3881, 0.4824, 0.9222], ["O", 0.4327, 0.8477, 0.7894], ["O", 0.2737, 0.9385, 0.9669], ["O", 0.1087, 0.2179, 0.7796], ["O", 0.1479, 0.6697, 0.391], ["O", 0.9033, 0.2725, 0.4731], ["Nb", 0.5371, 0.7368, 0.8673], ["O", 0.2506, 0.5583, 0.88], ["O", 0.5906, 0.4558, 0.1273], ["Nb", 0.432, 0.8786, 0.4594], ["O", 0.1214, 0.8142, 0.2013], ["O", 0.7231, 0.2137, 0.3119], ["O", 0.2575, 0.2598, 0.0871], ["O", 0.0206, 0.9595, 0.7984], ["O", 0.4491, 0.6183, 0.8356], ["O", 0.3005, 0.2289, 0.6156], ["O", 0.9599, 0.3658, 0.8765], ["O", 0.643, 0.0805, 0.7466], ["Nb", 0.0282, 0.7192, 0.2838], ["O", 0.513, 0.1955, 0.974], ["Ta", 0.1944, 0.9293, 0.1101], ["O", 0.3823, 0.5038, 0.071], ["O", 0.9476, 0.7537, 0.425], ["O", 0.5428, 0.2687, 0.758], ["O", 0.0108, 0.4038, 0.3339], ["Ta", 0.4663, 0.4911, 0.2241], ["O", 0.4937, 0.8739, 0.3225], ["Nb", 0.7792, 0.0799, 0.6795], ["O", 0.0382, 0.6333, 0.7123], ["O", 0.9316, 0.9813, 0.4361], ["O", 0.4177, 0.3417, 0.2346], ["O", 0.483, 0.7905, 0.0026], ["O", 0.7256, 0.8403, 0.4379], ["Ta", 0.839, 0.1541, 0.1863], ["Nb", 0.0429, 0.4019, 0.4875], ["O", 0.1864, 0.4628, 0.4822], ["O", 0.6197, 0.3554, 0.502], ["Nb", 0.8829, 0.4499, 0.2414], ["Nb", 0.236, 0.3004, 0.7473], ["O", 0.9954, 0.3635, 0.6393], ["O", 0.8717, 0.3133, 0.1703], ["Nb", 0.5643, 0.5117, 0.5128], ["O", 0.3392, 0.5515, 0.3164], ["O", 0.8758, 0.1225, 0.8171], ["Nb", 0.3316, 0.2056, 0.1965], ["O", 0.7381, 0.1458, 0.5393], ["O", 0.9647, 0.1469, 0.2976], ["Ta", 0.6849, 0.5096, 0.0149], ["O", 0.9693, 0.5438, 0.5102], ["O", 0.5444, 0.444, 0.9045], ["O", 0.3298, 0.8437, 0.16], ["O", 0.3344, 0.3406, 0.8653], ["Ta", 0.2999, 0.918, 0.8149], ["Nb", 0.0637, 0.9717, 0.653], ["O", 0.7963, 0.0097, 0.2553], ["O", 0.6257, 0.4867, 0.6752], ["Nb", 0.5739, 0.0647, 0.0722], ["O", 0.2147, 0.7795, 0.7999], ["O", 0.8978, 0.8026, 0.2339], ["Nb", 0.653, 0.3775, 0.7771], ["Nb", 0.6792, 0.7952, 0.5969], ["O", 0.6501, 0.648, 0.9512], ["Nb", 0.2731, 0.5966, 0.4483], ["Nb", 0.9379, 0.0099, 0.9371], ["Nb", 0.7421, 0.2775, 0.4449], ["O", 0.955, 0.097, 0.6179], ["O", 0.5656, 0.0009, 0.9278], ["O", 0.7873, 0.4312, 0.3575], ["O", 0.5013, 0.661, 0.1953], ["Nb", 0.478, 0.8078, 0.1639], ["O", 0.352, 0.7495, 0.4631], ["O", 0.9877, 0.5862, 0.2242], ["Ta", 0.2551, 0.1422, 0.4924], ["O", 0.9179, 0.1175, 0.059], ["O", 0.1132, 0.2413, 0.4802], ["O", 0.4174, 0.517, 0.5308], ["O", 0.7794, 0.2924, 0.7209], ["Nb", 0.1901, 0.6299, 0.751], ["O", 0.2238, 0.0556, 0.1871], ["O", 0.2178, 0.9791, 0.6871], ["O", 0.747, 0.4184, 0.9047], ["O", 0.5586, 0.508, 0.3539], ["O", 0.1282, 0.0418, 0.4966], ["O", 0.3545, 0.0164, 0.4824], ["O", 0.8289, 0.9192, 0.9489], ["O", 0.3715, 0.0734, 0.803], ["O", 0.5441, 0.8812, 0.5665], ["O", 0.7802, 0.9318, 0.644], ["O", 0.4497, 0.1039, 0.1634], ["O", 0.1955, 0.4369, 0.7118], ["O", 0.6393, 0.7739, 0.7473], ["O", 0.591, 0.9229, 0.1387]]}, "structure_after_r2scan": {"lattice_angstrom": [[12.323, -0.06, -0.17], [-0.06, 11.745, 0.047], [-0.17, 0.047, 11.876]], "sites_fractional": [["O", 0.2837, 0.1981, 0.3619], ["Nb", 0.9487, 0.2839, 0.7678], ["Nb", 0.5175, 0.1254, 0.8309], ["O", 0.821, 0.7014, 0.6181], ["Nb", 0.9598, 0.6847, 0.578], ["O", 0.612, 0.6617, 0.5348], ["O", 0.7956, 0.5358, 0.1242], ["Nb", 0.8396, 0.8852, 0.3467], ["O", 0.04, 0.829, 0.6055], ["O", 0.2551, 0.6323, 0.6154], ["Nb", 0.9865, 0.1328, 0.4494], ["O", 0.0645, 0.9539, 0.0269], ["O", 0.6976, 0.147, 0.0987], ["Nb", 0.3947, 0.4826, 0.9196], ["O", 0.4293, 0.8511, 0.7822], ["O", 0.2719, 0.9433, 0.9616], ["O", 0.1068, 0.2189, 0.7872], ["O", 0.1538, 0.6715, 0.3886], ["O", 0.9049, 0.2725, 0.4737], ["Nb", 0.5346, 0.7428, 0.8627], ["O", 0.2606, 0.5609, 0.8778], ["O", 0.5889, 0.4557, 0.1338], ["Nb", 0.4323, 0.8805, 0.461], ["O", 0.122, 0.8153, 0.2006], ["O", 0.7261, 0.2123, 0.3136], ["O", 0.2563, 0.2641, 0.0922], ["O", 0.0211, 0.9567, 0.8014], ["O", 0.4538, 0.6183, 0.8274], ["O", 0.2926, 0.2287, 0.6181], ["O", 0.9613, 0.3732, 0.8789], ["O", 0.6497, 0.0794, 0.749], ["Nb", 0.0315, 0.72, 0.2836], ["O", 0.5175, 0.1982, 0.9657], ["Ta", 0.1973, 0.9267, 0.1069], ["O", 0.3877, 0.5033, 0.0696], ["O", 0.9515, 0.7532, 0.4235], ["O", 0.5509, 0.2695, 0.7535], ["O", 0.0083, 0.4008, 0.3329], ["Ta", 0.466, 0.4904, 0.2259], ["O", 0.4735, 0.8851, 0.3174], ["Nb", 0.7812, 0.0796, 0.6826], ["O", 0.0409, 0.6299, 0.7121], ["O", 0.9218, 0.9807, 0.4403], ["O", 0.4182, 0.3387, 0.241], ["O", 0.4773, 0.7911, 0.9988], ["O", 0.73, 0.8276, 0.4332], ["Ta", 0.8338, 0.1517, 0.1848], ["Nb", 0.0452, 0.4006, 0.4867], ["O", 0.1864, 0.4603, 0.4792], ["O", 0.6277, 0.3563, 0.5041], ["Nb", 0.8818, 0.4528, 0.2402], ["Nb", 0.2324, 0.2976, 0.7504], ["O", 0.9967, 0.3662, 0.6411], ["O", 0.8651, 0.3153, 0.1675], ["Nb", 0.5608, 0.5089, 0.517], ["O", 0.3417, 0.5505, 0.3161], ["O", 0.8792, 0.1219, 0.8181], ["Nb", 0.3299, 0.2032, 0.2002], ["O", 0.7436, 0.1491, 0.5434], ["O", 0.9599, 0.1451, 0.2964], ["Ta", 0.6783, 0.5135, 0.0205], ["O", 0.9725, 0.5441, 0.5067], ["O", 0.5469, 0.4435, 0.9076], ["O", 0.3238, 0.8308, 0.1499], ["O", 0.3373, 0.3401, 0.8633], ["Ta", 0.3002, 0.9225, 0.8104], ["Nb", 0.0615, 0.973, 0.657], ["O", 0.7934, 0.0047, 0.2527], ["O", 0.6304, 0.4906, 0.6804], ["Nb", 0.5698, 0.0679, 0.0719], ["O", 0.2159, 0.7829, 0.7917], ["O", 0.9043, 0.8046, 0.2294], ["Nb", 0.6594, 0.3788, 0.7816], ["Nb", 0.682, 0.7944, 0.5947], ["O", 0.6429, 0.654, 0.956], ["Nb", 0.2753, 0.5943, 0.4469], ["Nb", 0.9395, 0.006, 0.9382], ["Nb", 0.7468, 0.2831, 0.4444], ["O", 0.9566, 0.0966, 0.6202], ["O", 0.5649, 0.9975, 0.9276], ["O", 0.7921, 0.4337, 0.3588], ["O", 0.5025, 0.6631, 0.1989], ["Nb", 0.4713, 0.8086, 0.1601], ["O", 0.3607, 0.7447, 0.4682], ["O", 0.9892, 0.5861, 0.2209], ["Ta", 0.2475, 0.136, 0.4962], ["O", 0.9101, 0.1127, 0.0601], ["O", 0.1103, 0.2398, 0.4839], ["O", 0.4175, 0.5103, 0.5326], ["O", 0.7835, 0.2976, 0.7265], ["Nb", 0.1911, 0.6278, 0.7486], ["O", 0.2301, 0.0517, 0.1885], ["O", 0.2125, 0.9932, 0.6881], ["O", 0.7464, 0.4213, 0.9154], ["O", 0.5569, 0.5082, 0.3577], ["O", 0.1204, 0.036, 0.4911], ["O", 0.3472, 0.0105, 0.4928], ["O", 0.8377, 0.9073, 0.9443], ["O", 0.3765, 0.0772, 0.7968], ["O", 0.556, 0.888, 0.5554], ["O", 0.7813, 0.9291, 0.6441], ["O", 0.4468, 0.1086, 0.1554], ["O", 0.1915, 0.4366, 0.7142], ["O", 0.6371, 0.7758, 0.745], ["O", 0.5849, 0.9243, 0.142]]}, "run_times": ["r²SCAN and HSE06 on the channel's crystal in our DFT code (4 atoms): 11 s on 16 vCPUs (Intel Xeon).", "melt and quench of the insulator on the channel with PET-MAD, 10 runs (282 atoms): 651 to 2,253 s each on 16 vCPUs (AMD EPYC, Intel Xeon).", "r²SCAN relaxation of the stack in our DFT code, 10 runs (372 atoms): 413 to 1,036 s each on 16 vCPUs (AMD EPYC, Intel Xeon).", "melt, quench and vibrations of the glass with PET-MAD, on its energy's gradient, 6 runs (105 atoms): 2,993 to 3,252 s each on 4 vCPUs (AMD EPYC).", "r²SCAN relaxation of the glass in our DFT code, 6 runs (105 atoms): 166 to 667 s each on 16 vCPUs (AMD EPYC, Intel Xeon).", "levels of the glass in our DFT code, once with HSE06 and twice with dielectric-dependent PBE0, 6 runs (105 atoms): 359 to 580 s each on 16 vCPUs (AMD EPYC, Intel Xeon)."]}